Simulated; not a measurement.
{"formula": "BaNb2O6", "space_group": "P4/m", "property": "effective masses", "method": {"name": "r²SCAN without spin–orbit coupling or phonons, as the bare bands' conductivity masses, averaged over each edge's carriers at 300 K", "program": "The DFT code and BoltzTraP2 26.3.1", "known_error": "We have no test on bands as narrow as its holes', whose masses depend strongly on the functional, and whose real carriers often hop as small polarons, while in our tests the electrons' masses of 12 semiconductors were 8% off HSE06's."}, "notes": ["A carrier's mass is the harmonic mean over directions.", "The distance to the next band is the least at one k-point, among the states within 0.1 eV of the edge.", "The remaining notes are on the crystal's structure and ground state.", "The gap in r²SCAN is typically 20 to 30% too narrow, by our tests."], "structure": {"cell": {"a": 12.654, "c": 3.937}, "sites": [["Ba", "1a", 0, 0, 0], ["Ba", "4j", 0.1727, 0.3307, 0], ["Nb", "2f", 0, 0.5, 0.5], ["Nb", "4k", 0.0809, 0.7831, 0.5], ["Nb", "4k", 0.2943, 0.5665, 0.5], ["O", "2e", 0, 0.5, 0], ["O", "4j", 0.0671, 0.7886, 0], ["O", "4j", 0.292, 0.5825, 0], ["O", "4k", 0.0133, 0.3442, 0.5], ["O", "4k", 0.0757, 0.1377, 0.5], ["O", "4k", 0.1555, 0.4994, 0.5], ["O", "4k", 0.2157, 0.7178, 0.5], ["O", "4k", 0.3505, 0.4284, 0.5]], "relaxed_in": "r²SCAN", "starting_structure": "a calculated one from the Open Quantum Materials Database"}, "values": {"electron_mass_mₑ": 1.2, "electron_masses_by_direction_mₑ": {"in the ab plane": 16, "along c": 0.4}, "electron_density_of_states_mass_mₑ": 3.5, "effective_density_of_conduction_states_at_300_K_per_cm3": 1.7e+20, "conduction_bottom_at": "X", "distance_to_the_next_conduction_band_eV": 0.0, "hole_mass_mₑ": 3.2, "hole_masses_by_direction_mₑ": {"in the ab plane": 22, "along c": 1.2}, "hole_density_of_states_mass_mₑ": 7.1, "effective_density_of_valence_states_at_300_K_per_cm3": 4.8e+20, "valence_top_at": "R", "distance_to_the_next_valence_band_eV": 0.0}, "ground_state": {"method": "r²SCAN", "program": "dft", "energy_above_hull_meV_per_atom": 28, "magnetic_order": "none"}, "notes_on_the_results": {"notes": ["The remaining notes are on the crystal's structure and ground state.", "The crystal lies 28 meV per atom above another structure of this formula, a measured one (COD 1534920) in space group P2_1/c."]}, "run_times": {"this_property": ["r²SCAN single point with band energies, 5 runs (45 atoms, 16 k-points): from 11 s (bands at 21 k-points) to 1.8 min (bands at 320 k-points) on 16 vCPUs, summing to 4.5 min.", "r²SCAN single point with band energies (45 atoms, 16 k-points, bands at 1 k-point): 52 s on 4 vCPUs (Intel Xeon).", "BoltzTraP2, band interpolation and Boltzmann transport (45 atoms, 16 bands, 360 irreducible k-points): 5 s on 4 vCPUs (AMD EPYC).", "Together these used 76 vCPU-minutes."]}}